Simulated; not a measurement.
{"formula": "Ti2Al", "space_group": "Cmcm", "property": "magnetic moments under pressure", "method": {"name": "r²SCAN, from cells of slightly less and more volume with the shape and atoms relaxed, at 0 K", "program": "dft", "known_error": "In our tests of r²SCAN on three strongly magnetic metals, the net moment's fall with pressure was within 12% of the measured one in two of them, but three times too small in YFe₂, and in 29 crystals whose d ln m/d ln V was 1 or more, another meta-GGA found no magnetic order in half, and typically differed by a factor of two in the rest."}, "caution": "The crystal's structure or ground state is in some doubt; see the notes after the results.", "values": {"log_moment_slope_with_log_volume": 4.61, "hydrostatic_bulk_modulus_GPa": 109}, "structure": {"cell": {"a": 2.998, "b": 14.356, "c": 4.648}, "sites": [["Ti", "4c", 0, 0.0634, 0.25], ["Ti", "4c", 0, 0.7295, 0.25], ["Al", "4c", 0, 0.3916, 0.25]], "relaxed_in": "r²SCAN", "starting_structure": "a calculated one from the Open Quantum Materials Database"}, "ground_state": {"method": "r²SCAN", "program": "dft", "energy_above_hull_meV_per_atom": 18, "magnetic_order": "antiferromagnetic"}, "notes_on_the_results": {"notes": ["With 2% less and more volume (steps of 0.02 in ln V), and the shape and atoms relaxed, in the same magnetic order, the pressure changes by +2.26 and −2.10 GPa, which is a bulk modulus of 109 GPa. Each 1% of volume changes a by 0.40%, b by 0.30% and c by 0.29%.", "The integral of the spin density's size, which is 0.53 μB per atom, changes by −9.72% when squeezed and by +8.71% when stretched, so d ln m/d ln V is 4.61.", "The remaining notes are on the crystal's structure and ground state.", "Another structure of this formula, one built by analogy with a form of Ti₂Ga, in space group P6_3/mmc, lies 13 meV per atom below the crystal.", "DFT often gives a metal weak moments that the real one lacks, so this one's may not be real.", "In its magnetic order, a distortion strains the crystal by up to 0.3%, which is averaged out in the structure that is given."]}, "run_times": {"this_property": ["r²SCAN relaxation in a fixed cell, 9 runs (12 atoms, 420 k-points, spin-polarised): from 26 s (1 step) to 69 s (4 steps) on 16 vCPUs, summing to 6.2 min."]}}